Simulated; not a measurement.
{"formula": "RhPd2Sn2", "space_group": "Cmc2_1", "property": "optical response and colour of a metal", "method": {"name": "r²SCAN", "program": "dft", "known_error": "In our tests on 21 metals, its reflectance near 633 nm missed the measured one by 4 percentage points in the median, but by 19 to 28 in copper, TiN and AuAl₂, and in an earlier test by 38 in VN."}, "notes": ["The spectrum is that of independent particles, without local fields or spin–orbit coupling. The free electrons' damping isn't calculated, but taken as 0.1 eV. The transitions between bands are smeared by 0.1 eV, and their lifetimes, which would smooth peaks and dips, are left out.", "A reflectance is a flat surface's at normal incidence, and the colour is that of its mirror reflection in daylight. They and ε are means over polarisations. The film is free-standing and has that mean ε, and the sunlight is AM1.5G. The sphere is far smaller than the wavelength, and a value for a range is a mean over photon energy.", "The lowest plasmon is taken as the first energy at which ε₁ rises through zero with an ε₂ under 2, or under 5 if that zero is sharp. The strongest peak of energy loss can lie far higher. Over 8 eV ε₁ often grazes zero, so the plasmon can be many eV wide, and another zero could have counted. Its energy hasn't been tested against measurement."], "structure": {"cell": {"a": 4.327, "b": 14.38, "c": 5.531}, "sites": [["Rh", "4a", 0, 0.1278, 0], ["Pd", "4a", 0, 0.3275, 0.1674], ["Pd", "4a", 0, 0.4755, 0.7592], ["Sn", "4a", 0, 0.0631, 0.5318], ["Sn", "4a", 0, 0.2897, 0.6829]], "relaxed_in": "r²SCAN", "starting_structure": "a calculated one from the Alexandria database"}, "values": {"unscreened_plasma_energy_of_free_electrons_eV": 3.9, "least_unscreened_plasma_energy_over_polarisations_eV": 2.55, "polarisation_of_plasmon_and_onset": "along c", "lowest_plasmon_eV": 13.4, "interband_onset_eV": null, "reflectance_percent": {"450 nm": 48, "550 nm": 52, "633 nm": 54, "650 nm": 54}, "permittivity_at_633_nm": {"ε1": -0.2, "ε2": 20}, "interband_ε2": {"0.5 eV": 72, "0.75 eV": 43, "1 eV": 23, "1.25 eV": 22, "1.5 eV": 24, "2 eV": 19, "3 eV": 12, "5 eV": 8.4}, "plasmonic_quality_−ε1/ε2_at_633_nm": 0.01, "colour_CIELAB": {"L*": 77, "a*": -1, "b*": 4, "C*": 4}, "sunlight_absorbed_by_an_opaque_piece_percent": 43, "daylight_through_a_10_nm_film_percent": 25, "width_of_hyperbolic_range_eV": 0.0, "absorption_of_a_small_sphere_in_water_um2_per_um3": {"400 to 700 nm": 17, "700 to 1350 nm": 5.6}, "mean_interband_ε2_from_800_to_2500_nm": 33}, "ground_state": {"method": "r²SCAN", "program": "dft", "energy_above_hull_meV_per_atom": 45, "magnetic_order": "none"}, "notes_on_the_results": {"notes": ["The free electrons' plasma energy is 3.90 eV (4.4 along a, 2.5 along b and 4.5 along c). The plasmon is given for light polarised along c, where the crystal conducts best. That polarisation's ε₁ first rises through zero at 1.45 eV, but with an ε₂ of 18 that is too damped to count as a plasmon. The lowest zero that is sharp, or has little loss, is the plasmon at 13.40 eV.", "For light polarised along c, the ε₂ of the transitions between bands is already over 1 at 0.3 eV, the lowest energy that is looked at, so no onset is given. A clear window, in which it stays under 1 just above the plasmon, is looked for only where the plasmon lies under 5 eV.", "At 633 nm, by axis, ε is 0.79 + 19i along a, 0.50 + 25i along b and −1.9 + 15i along c. Depending on the polarisation, it reflects 52% along a, 57% along b and 52% along c, a contrast of 5 points.", "The absorption of a small sphere of it in water has no strong, clear peak between 0.5 and 5 eV, but rises to 51 μm² per μm³ by 5 eV. The sphere's plasmon needs ε₁ near −3.5 and a small ε₂.", "From 0.88 eV to 2.24 eV, ε₁ is negative for one polarisation and positive for another, and that is the widest of several such stretches. But to count as hyperbolic it has to be larger in size than ε₂ in both, and no such range is 0.05 eV wide. Within that stretch it comes nearest at 1.13 eV, where ε is −7.9 + 24i along a, 15 + 21i along b and −13 + 18i along c."]}, "run_times": {"this_property": ["r²SCAN single point with independent-particle optics (10 atoms, 320 k-points, 80-point k-mesh for the optics, 165 bands, k·p interpolation between the k-points): 1.9 min on 4 vCPUs (AMD EPYC)."]}}